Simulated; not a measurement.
{"formula": "HfZr6Rh2", "space_group": "C2/m", "property": "relaxed structure and formation energy", "method": {"name": "r²SCAN", "program": "dft", "known_error": "On alloys and other crystals with few anions or none in our tests, it missed measured formation enthalpies by 0.05 eV per atom and volumes by 1.5% on average. Its competing phases and elements may have used any of our builds. Put on one zero, their energies agreed within 0.13 meV per atom in nine of ten, but about one magnetic run in fifty ended in another state."}, "notes": ["A learned potential took the relaxation's first steps, and DFT finished it. No distortion of lower symmetry was looked for, except any that an order of spins or orbitals brings, so the crystal may be unstable against one.", "The values with spin–orbit coupling rest on a further run, with no atom moved. All the others leave it out.", "The hull is built from a list of measured and predicted phases of these elements, in the same method. Most of those were relaxed by a learned potential and then loosely by DFT, which in a few left the potential's cell as it was.", "In our tests the cohesive energies of 22 transition metals missed by 0.4 eV per atom on average, and a compound carries its elements' errors in proportion.", "The states at the Fermi level are averaged over about 0.1 eV.", "A label such as Zr1 counts that element's sites, in the structure's order.", "The formation energy is relative to hcp Hf, ω-Zr (lower in r²SCAN than its usual form) and fcc Rh.", "Our list of phases has no other structure of this formula, so none was compared."], "structure": {"cell": {"a": 10.961, "b": 3.379, "c": 10.421, "beta": 108.43}, "sites": [["Hf", "2a", 0, 0, 0], ["Zr", "4i", 0.0161, 0, 0.3269], ["Zr", "4i", 0.3172, 0, 0.119], ["Zr", "4i", 0.3256, 0, 0.4263], ["Rh", "4i", 0.3449, 0, 0.7925]], "relaxed_in": "r²SCAN", "before_relaxation": {"source": "a calculated one from the Alexandria database", "space_group": "C2/m", "cell": {"a": 11.039, "b": 3.378, "c": 10.447, "beta": 108.83}, "sites": [["Hf", "2a", 0, 0, 0], ["Zr", "4i", 0.0142, 0, 0.3292], ["Zr", "4i", 0.3194, 0, 0.118], ["Zr", "4i", 0.3243, 0, 0.4255], ["Rh", "4i", 0.3466, 0, 0.7935]]}}, "values": {"formation_energy_eV_per_atom": -0.372, "energy_above_hull_meV_per_atom": 41, "cohesive_energy_eV_per_atom": 6.08, "band_gap_eV": 0.0, "states_at_fermi_level_per_eV_per_atom": 0.88, "unenhanced_sommerfeld_coefficient_mJ_per_K2_per_mol_of_atoms": 2.08, "density_g_per_cm3": 8.45, "volume_Å3_per_atom": 20.34, "magnetic_order": "none", "formation_energy_with_spin_orbit_eV_per_atom": -0.374, "band_gap_with_spin_orbit_eV": 0.0, "states_at_fermi_level_with_spin_orbit_per_eV_per_atom": 0.89, "dimensions_of_bonding": 3, "is_polar": false, "nearest_neighbours_Å": {"Zr–Rh": 2.81, "Hf–Rh": 2.85}, "neighbours": {"Hf": "4 Rh at 2.85 Å, 8 Zr (4 at 3.16, 2 at 3.30 and 2 at 3.35 Å) and 2 Hf at 3.38 Å", "Zr1": "2 Rh at 2.81 Å, 10 Zr at 3.05 to 3.74 Å and 1 Hf at 3.35 Å", "Zr2": "2 Rh at 2.81 Å, 7 Zr at 2.98 to 3.38 Å and 3 Hf (2 at 3.16 and 1 at 3.30 Å)", "Zr3": "2 Rh at 2.98 Å and 11 Zr at 3.09 to 3.64 Å", "Rh": "6 Zr (4 at 2.81 and 2 at 2.98 Å) and 2 Hf at 2.85 Å"}, "shortest_distances_of_other_pairs_Å": {"Rh–Rh": 3.38}, "lowest_mixture_of_other_formulas": [{"formula": "Zr", "share_of_atoms": 0.556}, {"formula": "HfZrRh2", "space_group": "Cmcm", "share_of_atoms": 0.444, "formation_energy_eV_per_atom": -0.929, "structure_is_from": "OQMD"}], "energy_above_that_mixture_meV_per_atom": 41}, "notes_on_the_results": {"notes": ["No lower state came from starting with parallel or opposed spins."]}, "run_times": {"relaxation_and_ground_state": ["The learned potential PET-MAD, first guess at the structure, which DFT may not use (9 atoms): 13 s on 4 vCPUs (AMD EPYC).", "r²SCAN single point, 2 runs (9 atoms): 16 s (225 k-points, light settings) and 21 s (54 k-points, spin-polarised) on 4 vCPUs (AMD EPYC).", "r²SCAN single point, 18 runs (9 atoms): from 9 s (225 k-points, spin-polarised, light settings) to 21 s (480 k-points) on 16 vCPUs, summing to 3.8 min.", "r²SCAN relaxation (9 atoms, 225 k-points, 6 steps): 20 s on 16 vCPUs (AMD EPYC).", "r²SCAN single point with band energies (9 atoms, 288 k-points, bands at 333 k-points): 20 s on 16 vCPUs (AMD EPYC).", "r²SCAN single point with density of states (9 atoms, 135 k-points, 1,080-point k-mesh for the density of states): 15 s on 16 vCPUs (AMD EPYC).", "r²SCAN+SOC single point with density of states (9 atoms, 135 k-points, 1,080-point k-mesh for the density of states): 40 s on 16 vCPUs (AMD EPYC).", "Together these used 89 vCPU-minutes."]}}